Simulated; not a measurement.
{"formula": "BaZnSn", "space_group": "P-6m2", "property": "electric field gradients and quadrupole couplings", "method": {"name": "r²SCAN", "program": "dft", "known_error": "In our tests on 74 crystals, 83 quadrupole couplings of various elements lay typically 10% from the measured ones, and within 25% four times in five, though small ones can be far off."}, "notes": ["The gradients are for atoms at rest. Vzz is the tensor's principal value of largest size. A coupling is the size of eQVzz/h, for the isotope's tabulated quadrupole moment Q (Stone, IAEA, INDC(NDS)-0833, 2021).", "Spin–orbit coupling is left out, which can move the gradients at and beside Sn. In our tests it moved some heavy elements' by next to nothing, and Bi's in Bi₂Se₃ by over half."], "caution": "Some of these results are doubtful; see the notes after them.", "structure": {"cell": {"a": 4.656, "c": 5.064}, "sites": [["Ba", "1a", 0, 0, 0], ["Zn", "1d", "1/3", "2/3", 0.5], ["Sn", "1f", "2/3", "1/3", 0.5]], "relaxed_in": "r²SCAN", "starting_structure": "a calculated one from the Alexandria database"}, "values": {"sites": {"Ba": {"Vzz_1e21_V_per_m2": -4.99, "asymmetry": 0.0, "isotope": "137Ba", "quadrupole_coupling_size_MHz": 28.5, "highest_NQR_line_MHz": 14.2}, "Zn": {"Vzz_1e21_V_per_m2": 9.21, "asymmetry": 0.0, "Vzz_axis": "along c", "isotope": "67Zn", "quadrupole_coupling_size_MHz": 27.2, "highest_NQR_line_MHz": 8.15}, "Sn": {"Vzz_1e21_V_per_m2": -4.83, "asymmetry": 0.0}}}, "ground_state": {"method": "r²SCAN", "program": "dft", "energy_above_hull_meV_per_atom": 13, "magnetic_order": "none"}, "notes_on_the_results": {"notes": ["At Ba and Sn, a coarser mesh of k-points may change the gradient by up to a quarter, or by 0.04 × 10²¹ V/m² where it is small.", "The remaining notes are on the crystal's structure and ground state.", "The crystal lies 13 meV per atom above another structure of this formula, a measured one (COD 1527804) in space group P6_3/mmc."]}, "run_times": {"this_property": ["r²SCAN single point with electric field gradients (3 atoms, 12,672 k-points): 20 s on 16 vCPUs (Intel Xeon).", "r²SCAN single point with electric field gradients (3 atoms, 4,800 k-points): 43 s on 4 vCPUs (Intel Xeon).", "Together these used 8.2 vCPU-minutes."]}}